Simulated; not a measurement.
{"formula": "VAsP", "space_group": "C2/m", "property": "optical response and colour of a metal", "method": {"name": "r²SCAN", "program": "dft", "known_error": "In our tests on 21 metals, its reflectance near 633 nm missed the measured one by 4 percentage points in the median, but by 19 to 28 in copper, TiN and AuAl₂, and in an earlier test by 38 in VN."}, "notes": ["The spectrum is that of independent particles, without local fields or spin–orbit coupling. The free electrons' damping isn't calculated, but taken as 0.1 eV. The transitions between bands are smeared by 0.1 eV, and their lifetimes, which would smooth peaks and dips, are left out.", "A reflectance is a flat surface's at normal incidence, and the colour is that of its mirror reflection in daylight. They and ε are means over polarisations. The film is free-standing and has that mean ε, and the sunlight is AM1.5G. The sphere is far smaller than the wavelength, and a value for a range is a mean over photon energy."], "structure": {"cell": {"a": 8.747, "b": 3.207, "c": 7.282, "beta": 120.22}, "sites": [["V", "4i", 0.1615, 0, 0.2065], ["As", "4i", 0.4051, 0, 0.1084], ["P", "4i", 0.141, 0, 0.5303]], "relaxed_in": "r²SCAN", "starting_structure": "a calculated one from the Open Quantum Materials Database"}, "values": {"unscreened_plasma_energy_of_free_electrons_eV": null, "polarisation_of_plasmon_and_onset": "none, as they are those of the mean ε", "lowest_plasmon_eV": null, "interband_onset_eV": null, "reflectance_percent": {"450 nm": 51, "550 nm": 51, "633 nm": 48, "650 nm": 48}, "permittivity_at_633_nm": {"ε1": 20, "ε2": 17}, "interband_ε2": {"0.5 eV": 22, "0.75 eV": 18, "1 eV": 17, "1.25 eV": 16, "1.5 eV": 17, "2 eV": 17, "3 eV": 23, "5 eV": 19}, "colour_CIELAB": {"L*": 76, "a*": -2, "b*": -1, "C*": 2}, "sunlight_absorbed_by_an_opaque_piece_percent": 50, "daylight_through_a_10_nm_film_percent": 19, "width_of_hyperbolic_range_eV": 0.0, "absorption_of_a_small_sphere_in_water_um2_per_um3": {"400 to 700 nm": 6.3, "700 to 1350 nm": 2.6}, "mean_interband_ε2_from_800_to_2500_nm": 17}, "ground_state": {"method": "r²SCAN", "program": "dft", "energy_above_hull_meV_per_atom": 75, "magnetic_order": "none"}, "notes_on_the_results": {"notes": ["In this method it is a semimetal, whose few free carriers depend on how the Fermi level is smeared. Their plasma energy comes out about 1.4 eV (1.8 at 42° from c, 1.2 along b and 1.1 at 12° from a), which is too rough to count as a value, and the plasmon gets none either.", "Up to 8 eV, the mean ε₂ of the transitions between bands has a local peak of 26 at 3.8 eV. It is already over 1 at 0.3 eV, the lowest energy that is looked at, so no onset is given.", "The absorption of a small sphere of it in water has no strong, clear peak between 0.5 and 5 eV, but rises to 29 μm² per μm³ by 5 eV. The sphere's plasmon needs ε₁ near −3.5 and a small ε₂.", "From 3.86 eV to 4.58 eV, ε₁ is negative for one polarisation and positive for another. But to count as hyperbolic it has to be larger in size than ε₂ in both, and no such range is 0.05 eV wide. Within that stretch it comes nearest at 4.25 eV, where ε is −2.1 + 19i along b and 2.7 + 24i at 4° from c."]}, "run_times": {"this_property": ["r²SCAN single point with independent-particle optics (6 atoms, 756 k-points, 72 bands, k·p interpolation between the k-points): 57 s on 4 vCPUs (AMD EPYC)."]}}